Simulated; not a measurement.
{"formula": "Ho3SbO3", "space_group": "C2/m", "property": "electronic permittivity and Born charges", "method": {"name": "HSE06 perturbation theory, with the ions held, on the structure from r²SCAN", "program": "our DFT code", "known_error": "In our tests of HSE06 on 19 crystals without moments, the electronic permittivity was typically 2% from the measured one, and at worst 35% too low, but no tested crystal had 4f in the core."}, "notes": ["The structure's stability wasn't tested in HSE06.", "The values leave out spin–orbit coupling.", "The remaining notes are on the crystal's structure and ground state.", "Ho is calculated as trivalent, with its 4f electrons held in the core, so their moment and levels are left out. Its PAW file is pslibrary's, regenerated with an added f projector that was set by agreement with VASP.", "The ground state's values with spin–orbit coupling are our DFT code's without it, plus the changes that VASP finds in r²SCAN, since our DFT code can't add it with our PAW files that hold 4f electrons in the core."], "caution": "Some of these results are doubtful; see the notes after them.", "values": {"electronic_permittivity": null, "refractive_index": null, "principal_refractive_indices": null, "birefringence": null, "reflectance_below_the_gap": null, "electronic_polarisability_Å3_per_formula_unit": null, "electronic_permittivity_tensor": null, "born_charges_e": null}, "structure": {"cell": {"a": 12.964, "b": 3.83, "c": 11.606, "beta": 118.51}, "sites": [["Ho", "4i", 0.1205, 0, 0.4414], ["Ho", "4i", 0.129, 0, 0.9005], ["Ho", "4i", 0.344, 0, 0.7934], ["Sb", "4i", 0.3806, 0, 0.3189], ["O", "4i", 0.0629, 0, 0.1938], ["O", "4i", 0.3106, 0, 0.5911], ["O", "4i", 0.3374, 0, 0.9862]], "relaxed_in": "r²SCAN", "starting_structure": "a measured one from the Crystallography Open Database"}, "ground_state": {"method": "r²SCAN", "program": "our DFT code", "energy_above_hull_meV_per_atom": 37, "magnetic_order_without_4f_moments": "none"}, "notes_on_the_results": {"notes": ["The numbers that follow are only as calculated, and are too unsure to count as results. The response to a field didn't converge with the k-points of our usual mesh, and no finer one was run.", "Electronic permittivity ε∞, with the ions held: 8.81 along b, and from 5.84 to 6.52 in the plane of a and c, with a mean of 7.06. Well below the gap and above the vibrations, the mean gives a refractive index of 2.656, and the birefringence is 0.550.", "Born charges in e, as means over directions, with their range over an element's sites: Ho +3.91 to +4.18, Sb −2.87, O −3.34 to −3.01.", "Where the gap without exact exchange is narrow or closed, as it is here, HSE06's electronic permittivity can be far off.", "The remaining notes are on the crystal's structure and ground state.", "At its size, the gap in r²SCAN is typically 20 to 40% too narrow, by our tests, and can be under half the real one."]}, "run_times": {"this_property": ["Our DFT code, HSE06 single point (14 atoms, 36 k-points): 1.9 min on 16 vCPUs (Intel Xeon).", "Our DFT code, HSE06 DFPT permittivity and Born charges with their ground state (14 atoms, 36 k-points): 13 min on 32 vCPUs (Intel Xeon).", "Our DFT code, r²SCAN DFPT permittivity and Born charges with their ground state, 2 runs (14 atoms): 90 s (36 k-points) and 13 min (108 k-points, 1,152-point k-mesh for the field's response in a reduced basis) on 16 vCPUs (Intel Xeon).", "Together these used 11 vCPU-hours."]}}